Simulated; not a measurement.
{"formula": "CoIr", "space_group": "I4_1/amd", "property": "surface energy and work function", "of": {"face": "(1 1 2)", "termination": "CoIr, with CoIr at 2.13 Å beneath it as cut"}, "method": {"name": "r²SCAN on a slab", "program": "dft", "known_error": "In our r²SCAN tests on four faces of Fe and Ni, work functions were 0.25 to 1.0 eV too low, and Fe's mean surface energy matched measurement; other magnets' are untested."}, "notes": ["The slab was started in the crystal's magnetic order, and no other was tried at the face.", "The surface stress is rough: in our test on one face of a metal, it went from 0.8 to 1.9 N/m with the mesh and the thickness.", "The moments are sizes, for each element's outermost atoms, however deep those lie. Each is within a sphere whose radius is about 0.4 of its atom's shortest bond, so a change in that bond at the face changes the value by that alone.", "The cut breaks 33.8 Co–Ir (2.61 to 2.62 Å), 8.5 Co–Co (2.61 Å) and 8.5 Ir–Ir (2.61 Å) bonds per nm², for the two new faces together.", "The slab is bare and stoichiometric. A learned potential (PET-OMat) chose its cut and starting positions, from which r²SCAN relaxed it. A reconstruction may have been missed, and no other thickness was tried.", "The values leave out spin–orbit coupling.", "The remaining notes are on the crystal's structure and ground state.", "r²SCAN puts the magnetic metals Cr, Fe and Co too low in energy beside many of their compounds, so one that has been made can seem unstable, most of all where that element is among its competing phases.", "A non-collinear magnetic order, of which none was calculated, may be lower.", "r²SCAN can give a metal moments that are too large, or that the real one lacks, and can choose the wrong order."], "caution": "The crystal's structure or ground state is in some doubt; see the notes after the results.", "structure": {"origin_choice": 2, "cell": {"a": 3.7, "c": 7.379}, "sites": [["Co", "4a", 0, 0.75, 0.125], ["Ir", "4b", 0, 0.25, 0.375]], "relaxed_in": "r²SCAN", "starting_structure": "a calculated one from the Alexandria database", "slab": {"atoms": 20, "thickness_A": 10.7, "surface_cell": {"a": 4.52, "b": 5.23, "gamma": 90.0}}}, "values": {"surface_energy_J_per_m2": 2.18, "work_function_eV": 5.22, "tensile_surface_stress_averaged_over_directions_N_per_m": 2.5, "outer_atoms_move_out_from_slab_middle_A": {"Co": -0.05, "Ir": -0.03}, "moment_within_spheres_of_topmost_atoms_μB": {"Co": 2.08}, "their_moment_within_spheres_in_the_crystal_μB": {"Co": 1.86}}, "ground_state": {"method": "r²SCAN", "program": "dft", "energy_above_hull_meV_per_atom": 60, "magnetic_order": "ferromagnetic"}, "notes_on_the_results": {"notes": ["The remaining notes are on the crystal's structure and ground state.", "Another structure of this formula, one from the Materials Project in space group P-6m2, lies 49 meV per atom below the crystal."]}, "run_times": {"this_property": ["The learned potential PET-OMat, first guess at the structure, which DFT may not use (4 atoms): 10 s on 4 vCPUs (AMD EPYC).", "The learned potential PET-OMat, screening and relaxations of candidate slabs, 3 runs (at most 96 atoms): from 16 s (1 face) to 74 s (13 faces) on 16 vCPUs, summing to 1.8 min.", "r²SCAN relaxation in a fixed cell, 3 runs (spin-polarised, cell with vacuum): from 33 s (12 atoms, 100 k-points, 5 steps) to 44 s (16 atoms, 100 k-points, 5 steps) on 16 vCPUs (AMD EPYC), summing to 1.9 min.", "r²SCAN single point, 3 runs (spin-polarised, cell with vacuum): from 23 s (12 atoms, 225 k-points) to 64 s (20 atoms, 132 k-points) on 16 vCPUs (AMD EPYC), summing to 2.4 min.", "r²SCAN single point, 3 runs (4 atoms, spin-polarised): from 70 s (4,050 k-points) to 2.5 min (4,092 k-points) on 4 vCPUs (AMD EPYC), summing to 4.9 min.", "Together these used 2.0 vCPU-hours.", "These runs were for 3 cuts of its faces together."]}}